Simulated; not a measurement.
{"material": "amorphous SiO₂/largely crystalline HfO₂ with an oxide layer of 75% Ba and 25% Lu", "family": "dipole layers between amorphous silica and largely crystalline hafnia", "design": {"dopant": "Ba", "codopant": "Lu", "share": 25}, "added_cations_1e14_per_cm2": {"Ba": 5.44, "Lu": 1.81}, "method": "Learned potentials made this structure. NEP89 quenched the two films, and PET-MAD relaxed them, and then, with every mass set to 25 u, melted the middle of the stack at 5000 K, held it at 3200 K for 4.5 ps, cooled it to 1400 K in 9 ps and then to 100 K, and relaxed it. r²SCAN at 500 eV (PAW, Γ point, dipole correction) then relaxed it for up to 12 steps, towards 0.12 eV/Å. Atoms tagged 0 stayed where the potentials put them, and those tagged 2 moved as one body. The undoped stacks' and crystalline oxides' values were calculated beforehand in the DFT code, with the same PAW files. A threshold shift is the vacuum step of a blank, which is the same stack with a layer of HfO₂, less this stack's.", "check_against_measurements": "This method missed its check: for six elements, differences between mean shifts were 0.32 V off, where 0.25 was allowed and predicting no change gives 0.44. That supports a large change's direction, and not its size. The other quantities are unchecked. No measured shift was compared for Ba. No measured shift was compared for Lu.", "limits": "There is no silicon channel, gate metal or fixed charge, and the layer was put at the interface by hand. The potentials have no explicit long-range electrostatics. PET-MAD's energies favour large dipoles more than r²SCAN's do, so it probably exaggerates differences between layers. The slab's free faces can set its gap. The melt's height is fixed by an assumed volume for each oxide, which the added thickness mostly repeats.", "note": "This is one small glass. Its step scatters from glass to glass by 0.6 to 1.2 V, depending on the layer, so only the mean of many is a prediction. A state's shares are as the DFT code divides it among the atoms, and another division would give other shares.", "zero_of_the_shifts": "The blank only adds HfO₂ to HfO₂, which should shift nothing, yet its vacuum step lies 0.26 ± 0.05 V from that of the stack with no layer, for an unknown cause. So the zero of these shifts is unsure by about that much, and those from the blank were mostly more negative than the measured ones.", "threshold_shift_of_all_cells_V": {"mean": -1.091, "standard_error": 0.083, "cells": 128, "mean_from_the_stack_with_no_layer": -0.827}, "r2SCAN": {"vacuum_step_hafnia_less_silica_eV": -0.004, "slab_gap_eV": 3.858, "highest_filled_state_shares": {"Si": 0.0, "O": 0.96, "Hf": 0.04, "Ba": 0.0, "Lu": 0.0}, "lowest_empty_state_shares": {"Si": 0.17, "O": 0.68, "Hf": 0.01, "Ba": 0.12, "Lu": 0.01}, "threshold_shift_V": -1.392, "largest_force_left_eV_per_angstrom": 1.337, "dopants": {"Ba": {"effective_coordination_number": 5.31, "oxygen_bond_angstrom": 2.674, "share_of_its_oxygens_on_Si": 0.56, "share_of_its_oxygens_on_Hf": 0.52}, "Lu": {"effective_coordination_number": 5.82, "oxygen_bond_angstrom": 2.244, "share_of_its_oxygens_on_Si": 0.6, "share_of_its_oxygens_on_Hf": 0.6}}, "Si_O_Si_bridges": 42, "oxygens_on_one_Si": 12, "O_O_bonds": 0}, "structure_from_the_learned_potentials": {"cell_angstrom": [10.5, 10.5, 29.0], "elements": "Si O O Si O O O O O O O O O O Si O O O O Si O Si O Si O O O Si O O Si O Si Si O O O O O Si O O Si Si Si Si Si O O O O O O Si Si O O O Si Si Si Si O O O O O O Si Si O O O O Hf O O Hf Hf O O Hf O O O O O Hf Hf O O Hf Hf O O Hf O O O O O Hf O O O Hf Hf Hf O O Hf O O O Hf O O O O O O O O Hf O Hf Hf Hf Hf O O O O O O O O Hf Hf Hf Hf O O O O Ba O O Lu Ba Ba O O Ba Lu Ba Ba O O O O", "tags": "10011111001101001000000010101101100110010001010000011001001111001111100122122122222111111222112121112121222112121222112211221121211122121222111111111111111111111", "positions_angstrom": [[5.967, 5.184, 9.534], [6.033, 1.217, 6.068], [3.886, 8.082, 8.384], [3.191, 3.319, 10.836], [8.812, 8.955, 13.802], [1.4, 6.193, 11.513], [9.894, 0.454, 9.779], [7.546, 5.306, 10.167], [4.447, 2.524, 7.794], [1.002, 2.716, 5.031], [1.578, 3.514, 11.44], [7.722, 2.872, 11.59], [8.086, 0.843, 7.753], [1.692, 7.887, 9.634], [3.244, 1.565, 8.324], [6.092, 9.52, 7.6], [2.9, 4.634, 9.834], [9.304, 9.105, 7.802], [6.905, 5.936, 5.796], [1.547, 9.244, 5.634], [5.449, 5.414, 8.046], [9.769, 4.477, 8.263], [0.288, 3.91, 7.163], [2.596, 6.413, 5.758], [6.729, 0.341, 11.754], [10.462, 9.365, 5.355], [8.869, 1.054, 13.13], [6.982, 0.121, 6.77], [5.147, 6.156, 10.487], [6.102, 3.533, 9.681], [2.14, 1.703, 5.646], [8.134, 5.362, 13.099], [5.038, 7.045, 11.845], [4.805, 9.402, 8.571], [7.857, 9.764, 5.702], [8.861, 3.344, 9.072], [3.583, 7.777, 11.709], [8.753, 5.523, 7.573], [1.642, 5.239, 5.16], [8.637, 5.076, 14.62], [5.622, 3.816, 5.895], [9.032, 7.354, 5.739], [8.516, 5.862, 6.009], [7.425, 1.524, 12.587], [4.952, 2.414, 6.244], [9.187, 10.416, 14.402], [9.152, 8.893, 6.167], [4.192, 6.049, 5.738], [2.104, 0.169, 5.094], [2.278, 7.878, 5.052], [9.487, 4.816, 5.148], [3.007, 1.951, 9.903], [1.125, 8.751, 12.049], [5.515, 5.344, 6.411], [2.284, 7.912, 8.135], [5.177, 9.637, 10.099], [2.138, 6.531, 7.312], [2.01, 1.713, 7.282], [8.84, 10.281, 8.844], [2.012, 7.725, 11.25], [1.429, 4.906, 10.519], [7.68, 3.63, 10.132], [3.814, 0.082, 8.162], [1.738, 9.137, 7.238], [0.172, 5.079, 9.509], [8.066, 0.272, 15.53], [4.322, 3.426, 11.93], [8.083, 6.214, 15.7], [6.558, 9.513, 10.894], [0.465, 4.179, 5.573], [3.65, 2.209, 5.296], [6.298, 8.177, 11.823], [7.22, 10.117, 23.903], [1.972, 3.106, 23.92], [7.333, 8.523, 19.734], [1.972, 10.11, 23.908], [4.416, 6.603, 23.969], [2.154, 8.356, 19.704], [5.845, 3.106, 22.429], [9.66, 3.11, 23.966], [7.22, 3.113, 23.896], [0.6, 10.111, 22.436], [9.661, 6.613, 23.96], [6.185, 8.671, 18.128], [6.086, 1.42, 18.22], [8.559, 10.2, 20.235], [6.015, 10.175, 20.229], [4.627, 3.076, 18.53], [7.218, 4.714, 19.848], [1.972, 6.613, 23.919], [4.416, 3.101, 23.964], [0.602, 3.112, 22.445], [2.006, 4.864, 19.729], [7.504, 3.9, 15.034], [9.985, 4.86, 22.151], [4.793, 10.13, 18.371], [2.008, 8.358, 21.957], [8.862, 8.442, 18.445], [3.537, 8.512, 17.968], [0.246, 0.135, 14.711], [7.257, 8.36, 21.952], [6.682, 4.898, 16.686], [9.983, 8.362, 22.145], [0.667, 4.486, 18.154], [2.011, 4.863, 21.964], [8.515, 8.361, 23.534], [3.264, 1.353, 23.542], [7.393, 1.346, 19.829], [0.841, 6.608, 20.25], [7.258, 4.868, 21.947], [2.209, 1.338, 19.8], [4.415, 10.103, 23.967], [5.711, 4.941, 18.517], [9.661, 10.111, 23.959], [8.511, 1.361, 23.53], [7.255, 1.361, 21.945], [8.537, 3.093, 20.185], [6.757, 6.638, 20.253], [9.984, 1.364, 22.146], [4.728, 1.354, 22.145], [3.307, 10.08, 19.927], [3.491, 1.4, 18.145], [4.734, 4.857, 22.154], [3.264, 8.353, 23.542], [5.983, 3.071, 20.246], [3.894, 6.51, 17.581], [8.512, 4.86, 23.534], [9.974, 10.148, 18.779], [5.846, 10.107, 22.434], [0.732, 3.104, 20.329], [5.379, 6.313, 16.241], [0.789, 10.114, 20.335], [2.008, 1.366, 21.957], [4.732, 8.354, 22.151], [2.392, 6.606, 16.332], [7.222, 6.612, 23.913], [0.746, 1.389, 18.362], [0.602, 6.611, 22.442], [5.851, 6.607, 22.439], [3.267, 4.854, 23.547], [9.939, 3.003, 18.75], [8.769, 1.334, 18.264], [4.947, 10.39, 16.237], [3.247, 6.553, 19.572], [3.244, 3.138, 20.051], [1.995, 4.179, 15.664], [0.966, 8.864, 18.101], [8.285, 4.562, 18.071], [6.181, 4.202, 13.095], [9.206, 7.391, 11.868], [2.257, 9.515, 15.882], [5.254, 6.139, 13.132], [5.361, 3.331, 16.476], [6.666, 8.406, 15.376], [6.337, 1.454, 15.942], [0.709, 0.781, 11.784], [10.22, 6.662, 17.244], [3.237, 4.536, 17.927], [10.182, 4.828, 14.904], [7.822, 9.37, 9.894], [6.368, 2.029, 13.678]]}, "structure_after_r2SCAN": {"cell_angstrom": [10.5, 10.5, 29.0], "elements": "Si O O Si O O O O O O O O O O Si O O O O Si O Si O Si O O O Si O O Si O Si Si O O O O O Si O O Si Si Si Si Si O O O O O O Si Si O O O Si Si Si Si O O O O O O Si Si O O O O Hf O O Hf Hf O O Hf O O O O O Hf Hf O O Hf Hf O O Hf O O O O O Hf O O O Hf Hf Hf O O Hf O O O Hf O O O O O O O O Hf O Hf Hf Hf Hf O O O O O O O O Hf Hf Hf Hf O O O O Ba O O Lu Ba Ba O O Ba Lu Ba Ba O O O O", "tags": "10011111001101001000000010101101100110010001010000011001001111001111100122122122222111111222112121112121222112121222112211221121211122121222111111111111111111111", "positions_angstrom": [[6.018, 5.123, 9.52], [6.033, 1.217, 6.068], [3.886, 8.082, 8.384], [3.089, 3.359, 10.795], [9.312, 9.195, 14.172], [1.387, 6.27, 11.516], [10.012, 0.488, 9.642], [7.607, 5.234, 9.995], [4.447, 2.524, 7.794], [1.002, 2.716, 5.031], [1.506, 3.6, 11.418], [7.914, 2.541, 11.286], [8.086, 0.843, 7.753], [1.637, 7.899, 9.6], [3.244, 1.565, 8.324], [6.092, 9.52, 7.6], [2.85, 4.69, 9.819], [9.304, 9.105, 7.802], [6.905, 5.936, 5.796], [1.547, 9.244, 5.634], [5.449, 5.414, 8.046], [9.769, 4.477, 8.263], [0.288, 3.91, 7.163], [2.596, 6.413, 5.758], [6.564, 0.213, 12.011], [10.462, 9.365, 5.355], [8.847, 0.956, 13.019], [6.982, 0.121, 6.77], [5.19, 6.035, 10.52], [6.099, 3.473, 9.7], [2.14, 1.703, 5.646], [7.596, 5.147, 12.746], [4.989, 7.028, 11.788], [4.805, 9.402, 8.571], [7.857, 9.764, 5.702], [8.9, 3.29, 8.979], [3.599, 7.844, 11.512], [8.753, 5.523, 7.573], [1.642, 5.239, 5.16], [8.363, 5.313, 14.18], [5.622, 3.816, 5.895], [9.032, 7.354, 5.739], [8.516, 5.862, 6.009], [7.436, 1.525, 12.495], [4.952, 2.414, 6.244], [9.509, 10.756, 14.384], [9.152, 8.893, 6.167], [4.192, 6.049, 5.738], [2.104, 0.169, 5.094], [2.278, 7.878, 5.052], [9.487, 4.816, 5.148], [2.941, 1.989, 9.876], [1.197, 8.857, 12.035], [5.515, 5.344, 6.411], [2.284, 7.912, 8.135], [5.222, 9.671, 10.074], [2.138, 6.531, 7.312], [2.01, 1.713, 7.282], [8.87, 10.306, 8.831], [2.008, 7.795, 11.2], [1.379, 4.994, 10.507], [7.713, 3.558, 10.058], [3.814, 0.082, 8.162], [1.738, 9.137, 7.238], [0.143, 5.136, 9.49], [8.616, 0.708, 15.685], [4.161, 3.378, 11.941], [7.728, 6.682, 14.892], [6.558, 9.512, 10.933], [0.465, 4.179, 5.573], [3.65, 2.209, 5.296], [6.296, 8.098, 11.752], [6.671, 10.978, 23.279], [1.423, 3.967, 23.296], [6.768, 9.333, 19.153], [1.423, 10.972, 23.284], [3.866, 7.464, 23.345], [1.566, 9.252, 19.066], [5.295, 3.967, 21.805], [9.11, 3.971, 23.342], [6.67, 3.974, 23.272], [0.05, 10.972, 21.812], [9.112, 7.474, 23.336], [5.388, 9.175, 17.757], [5.514, 2.331, 17.765], [8.048, 11.09, 19.398], [5.51, 11.012, 19.586], [4.094, 3.898, 17.994], [6.76, 5.575, 19.277], [1.423, 7.474, 23.295], [3.866, 3.962, 23.34], [0.052, 3.974, 21.821], [1.539, 5.741, 19.115], [7.654, 4.168, 15.128], [9.436, 5.722, 21.527], [4.274, 10.955, 17.8], [1.459, 9.22, 21.332], [8.16, 9.197, 17.727], [2.948, 9.439, 17.306], [0.519, 0.746, 14.231], [6.707, 9.222, 21.327], [6.345, 5.677, 16.115], [9.434, 9.223, 21.521], [0.288, 5.293, 17.487], [1.462, 5.724, 21.339], [7.965, 9.222, 22.909], [2.715, 2.215, 22.918], [6.896, 2.246, 19.267], [0.317, 7.447, 19.587], [6.709, 5.73, 21.323], [1.62, 2.155, 19.165], [3.866, 10.964, 23.343], [5.316, 5.682, 17.859], [9.112, 10.972, 23.335], [7.962, 2.222, 22.906], [6.706, 2.223, 21.321], [8.063, 3.959, 19.617], [6.222, 7.464, 19.671], [9.434, 2.225, 21.522], [4.179, 2.215, 21.521], [2.761, 10.948, 19.332], [2.957, 2.243, 17.512], [4.184, 5.718, 21.53], [2.715, 9.214, 22.918], [5.478, 3.962, 19.671], [3.661, 7.461, 17.15], [7.962, 5.722, 22.91], [9.401, 10.983, 17.883], [5.297, 10.968, 21.81], [0.231, 3.992, 19.698], [5.138, 7.189, 15.75], [0.223, 10.965, 19.64], [1.459, 2.227, 21.333], [4.183, 9.216, 21.527], [2.223, 7.398, 15.748], [6.672, 7.473, 23.289], [0.103, 2.258, 17.75], [0.053, 7.473, 21.818], [5.301, 7.468, 21.815], [2.718, 5.715, 22.923], [9.438, 3.935, 18.127], [8.058, 2.436, 17.518], [5.056, 11.128, 15.85], [2.755, 7.461, 19.01], [2.742, 3.948, 19.449], [1.833, 5.0, 15.107], [0.352, 9.66, 17.458], [7.922, 5.584, 17.565], [5.649, 4.222, 13.34], [9.274, 7.497, 12.236], [2.354, 9.803, 14.878], [4.886, 6.198, 13.126], [5.14, 4.077, 15.562], [6.599, 9.156, 15.204], [6.682, 2.18, 15.898], [0.707, 0.98, 11.638], [9.822, 7.491, 16.595], [2.897, 5.439, 17.388], [9.942, 5.513, 14.123], [7.857, 9.518, 9.968], [6.541, 2.214, 13.626]]}, "run_times": ["melt and quench of 2 cells with the learned potential PET-MAD, 64 runs (161 atoms): 1,954 to 5,116 s each on 4 vCPUs (AMD EPYC, Intel Xeon).", "r²SCAN relaxation, 128 runs (161 atoms): 110 to 1,022 s each on 16 vCPUs (AMD EPYC, Intel Xeon).", "HSE06 single point, 4 runs (161 atoms): 421 to 685 s each on 16 vCPUs (AMD EPYC, Intel Xeon)."]}